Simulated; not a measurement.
{"formula": "Au5Zn6Ga", "space_group": "Cmmm", "property": "electric field gradients and quadrupole couplings", "method": {"name": "r²SCAN", "program": "dft", "known_error": "In our tests on 74 crystals, 83 quadrupole couplings of various elements lay typically 10% from the measured ones, and within 25% four times in five, though small ones can be far off."}, "notes": ["Spin–orbit coupling is left out, which can move the gradients at and beside Au. In our tests it moved some heavy elements' by next to nothing, and Bi's in Bi₂Se₃ by over half."], "caution": "Some of these results are doubtful; see the notes after them.", "structure": {"cell": {"a": 4.646, "b": 13.713, "c": 5.906}, "sites": [["Au", "2a", 0, 0, 0], ["Au", "4i", 0, 0.3362, 0], ["Au", "4j", 0, 0.3361, 0.5], ["Zn", "4l", 0, 0.5, 0.2488], ["Zn", "8n", 0, 0.1694, 0.2486], ["Ga", "2d", 0, 0, 0.5]], "relaxed_in": "r²SCAN", "starting_structure": "a calculated one from the Alexandria database"}, "values": {"sites": null}, "ground_state": {"method": "r²SCAN", "program": "dft", "energy_above_hull_meV_per_atom": 63, "magnetic_order": "none"}, "notes_on_the_results": {"notes": ["The gradients are for atoms at rest. Vzz is the tensor's principal value of largest size, in 10²¹ V/m², and η its asymmetry. C_Q is the size of eQVzz/h, for ¹⁹⁷Au, which has spin 3/2 and Q = +547 mb (Stone, IAEA, INDC(NDS)-0833, 2021). A site's number counts its element's sites in the structure's order. None is given as a value, since a gradient at Au didn't settle.", "The gradient at Au1 didn't settle, since its Vzz of about +1.57 changes by 0.72 on a coarser mesh of k-points.", "At Au2, Vzz = −10.7 along c (towards a neighbouring Au) and η = 0.21, so ¹⁹⁷Au has C_Q = 141 MHz and its NQR line at 70.9 MHz. A coarser mesh of k-points changes it by 8%.", "At Au3, Vzz = −11.1 along c (towards a neighbouring Au) and η = 0.34, so ¹⁹⁷Au has C_Q = 147 MHz and its NQR line at 74.8 MHz.", "By Löwdin's projections, Au2's d orbitals hold 9.78 electrons, and dxy + dx²−y² − (dxz + dyz)/2 − dz² is 0.00, with z along the axis of Vzz; Au3's d orbitals hold 9.76 electrons, and dxy + dx²−y² − (dxz + dyz)/2 − dz² is −0.01, with z along the axis of Vzz. These counts move charge from anions to cations, so they compare only between sites with like neighbours, and to about 0.03 electron. A positive imbalance makes Vzz more positive, but uneven p orbitals, which aren't counted, often outweigh it.", "Vzz at other sites: Zn1 +2.96, Zn2 −1.02 (with η = 1.00, so of unsure sign), Ga +3.18 (with η = 0.95, so of unsure sign).", "At another element's site that isn't called unsure, a coarser mesh of k-points may change the gradient by up to a quarter, or by 0.04 × 10²¹ V/m² where it is small."]}, "run_times": {"this_property": ["r²SCAN single point with electric field gradients, 2 runs (12 atoms, 800 eV cutoff): 23 s (480 k-points) and 71 s (1,050 k-points) on 16 vCPUs (AMD EPYC).", "r²SCAN single point (12 atoms, 480 k-points): 14 s on 16 vCPUs (AMD EPYC).", "Together these used 29 vCPU-minutes."]}}